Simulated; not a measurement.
{"formula": "CsHBrCl", "space_group": "Ima2", "property": "spin–orbit splittings at the band edges", "method": {"name": "r²SCAN with spin–orbit coupling", "program": "dft", "known_error": "In our tests on 11 semiconductors with no atom heavier than tellurium, r²SCAN's split-off energies were typically 5% under the measured ones (in Carrier and Wei, arXiv:cond-mat/0403409), while its gaps are usually too narrow, and its spin splittings have had only one test against measurement (Sakano et al., arXiv:1205.3005)."}, "notes": ["The bands, and so the gap, were made self-consistent with spin–orbit coupling, with no atom moved.", "The remaining notes are on the crystal's structure and ground state.", "The gap of a halide in r²SCAN+rVV10 is typically 25 to 35% too narrow, by our tests."], "caution": "Some of these results are doubtful; see the notes after them.", "structure": {"cell": {"a": 8.937, "b": 7.47, "c": 7.516}, "sites": [["Cs", "4a", 0, 0, 0], ["H", "4b", 0.25, 0.0257, 0.4707], ["Br", "4b", 0.25, 0.646, 0.1475], ["Cl", "4b", 0.25, 0.1638, 0.3364]], "relaxed_in": "r²SCAN+rVV10", "starting_structure": "a calculated one, made by putting other elements into a structure from the Materials Project or the Crystallography Open Database and relaxing it with the learned potential PET-OMat"}, "values": {"r²SCAN_gap_without_the_coupling_eV": 5.33, "r²SCAN_gap_with_the_coupling_eV": 5.23, "valence_top_at": "Γ", "conduction_bottom_at": "Γ", "valence_spin_splitting_meV": 2, "valence_spin_splitting_coefficient_α_eV_Å": 0.06, "conduction_spin_splitting_meV": 0, "conduction_spin_splitting_coefficient_α_eV_Å": "under 0.05"}, "ground_state": {"method": "r²SCAN+rVV10", "program": "dft", "energy_above_hull_meV_per_atom": 3, "magnetic_order": "none"}, "notes_on_the_results": {"notes": ["Without the coupling, the valence edge at Γ has three levels within 285 meV. With it, the second pair of levels there lies 169 meV lower than the first, and the third 514 meV lower. The closest fit to one threefold level has a split-off energy of 377 meV. That doesn't count as a value, since without the coupling another level lies only 182 meV beyond them, and may be among those pairs.", "Without the coupling, the conduction edge isn't a threefold level that lies clear of the other bands, so it gets no split-off energy.", "Spins at the valence edge: the band's two branches lie 2.4 meV apart. The edge lies 0.032 Å⁻¹ from Γ, where time reversal makes them meet, and under 1 meV higher than the band there. Near Γ they part by 2αk, with a linear coefficient α of 0.06 eV Å along [0 1 0], under 0.05 along [1 0 0], and next to nothing at right angles to both. The spins mix Rashba's pattern with Dresselhaus's. Their component along any one axis makes up at most 86% of their squared length, with each direction of k weighted by its splitting squared. But the spin–orbit field that splits the branches keeps less to one axis than the spins do, since they follow it more fully along some axes than along others. The field's share, which is the largest α² over the sum of α² along α's three principal axes, is 76%, and counts as the overall share. Rashba's pattern makes up 85% of the spins' squared length, with the same weights.", "Spins at the conduction edge: the band's two branches lie within 1 meV of each other. Near Γ they have no splitting that is linear in k, or one with a coefficient under 0.05 eV Å. The fit gives about 0.015, which is too small to be resolved here."]}, "run_times": {"this_property": ["r²SCAN single point, 2 runs (8 atoms): 8 s (45 k-points) and 17 s (192 k-points) on 4 vCPUs (AMD EPYC).", "r²SCAN single point with band energies, 2 runs (8 atoms, 45 k-points): 10 s (bands at 4 k-points) and 20 s (bands at 54 k-points) on 4 vCPUs (AMD EPYC).", "r²SCAN+SOC single point with band energies (8 atoms, 45 k-points, with a search for the band edges over many further k-points): 23 s on 16 vCPUs (AMD EPYC).", "Together these used 9.8 vCPU-minutes."]}}